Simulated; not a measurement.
{"formula": "C6H4Cl2O2S", "space_group": "P2_1/c", "property": "effective masses", "method": {"name": "r²SCAN+rVV10 without spin–orbit coupling or phonons, as the bare bands' conductivity masses, averaged over each edge's carriers at 300 K", "program": "The DFT code and BoltzTraP2 26.3.1"}, "notes": ["A carrier's mass is the harmonic mean over directions.", "The distance to the next band is the least at one k-point, among the states within 0.1 eV of the edge.", "A density-of-states mass gives the effective density of states at 300 K, and can lie under the conductivity mass where a band isn't parabolic.", "Values are capped at 50 mₑ. A heavier mass is only rough, and the interpolation's noise can make it far too light.", "Coordinates of k are in the reciprocal axes of the conventional cell.", "The remaining notes are on the crystal's structure and ground state.", "In a crystal of molecules, the gap in r²SCAN+rVV10 was typically 35 to 45% narrower than by G₀W₀ in our tests."], "caution": "Some of these results are doubtful; see the notes after them.", "structure": {"cell": {"a": 5.015, "b": 7.717, "c": 19.449, "beta": 91.72}, "sites": [["C", "4e", 0.0319, 0.0354, 0.1573], ["C", "4e", 0.1232, 0.2165, 0.5948], ["C", "4e", 0.1485, 0.5192, 0.3965], ["C", "4e", 0.1842, 0.01, 0.2696], ["C", "4e", 0.1909, 0.1879, 0.1519], ["C", "4e", 0.4369, 0.0981, 0.2488], ["H", "4e", 0.0429, 0.1036, 0.2899], ["H", "4e", 0.2284, 0.5906, 0.8074], ["H", "4e", 0.4266, 0.5044, 0.2731], ["H", "4e", 0.4656, 0.6624, 0.2073], ["O", "4e", 0.0607, 0.5765, 0.7106], ["O", "4e", 0.3809, 0.2331, 0.1989], ["S", "4e", 0.1318, 0.6893, 0.4537], ["Cl", "4e", 0.2609, 0.0235, 0.5723], ["Cl", "4e", 0.3661, 0.1479, 0.9101]], "relaxed_in": "r²SCAN+rVV10", "starting_structure": "a measured one from the Crystallography Open Database"}, "values": {"electron_mass_mₑ": 1.9, "electron_masses_by_direction_mₑ": {"along b": 1.3, "at 36° from [101]": 1.9, "at 25° from [10−1]": 3.6}, "electron_density_of_states_mass_mₑ": 1.6, "effective_density_of_conduction_states_at_300_K_per_cm3": 5.2e+19, "conduction_bottom_at": "Γ", "distance_to_the_next_conduction_band_eV": 0.0, "hole_mass_mₑ": 7.4, "hole_masses_by_direction_mₑ": {"along b": 3.5, "along a": 8.7, "normal to the ab plane": "over 50"}, "hole_density_of_states_mass_mₑ": 13, "effective_density_of_valence_states_at_300_K_per_cm3": 1.2e+21, "valence_top_at": "near k = (0.38, 0.37, 0.21)", "distance_to_the_next_valence_band_eV": 0.0}, "ground_state": {"method": "r²SCAN+rVV10", "program": "dft", "energy_above_hull_meV_per_atom": 354, "magnetic_order": "none"}, "notes_on_the_results": {"notes": ["Holes, whose edge lies at a point near k = (0.38, 0.37, 0.21): 3.48 mₑ along b, 8.65 along a and 200 normal to the ab plane, with a harmonic mean of 7.35. Their density-of-states mass, with all bands and valleys, is 13.1 mₑ. At the edge's own wavevector, the next band lies 0.09 eV lower. Among the states within 0.1 eV of the edge, that vertical distance falls to zero.", "HSE06 puts the valence top at zone-boundary point k = (0.5, 0.5, −0.5), so the holes' masses may differ from these.", "A check of the slopes at some points suggests that the interpolation makes the holes about 10% too heavy.", "The remaining notes are on the crystal's structure and ground state.", "Its volume ends 7% smaller than in the measured structure from which it began. The calculation leaves out thermal and zero-point expansion.", "Another structure of this formula, in space group P2_1/c too, made of separate C₆H₄O₂SCl₂ molecules whose atoms are bonded differently, lies 89 meV per atom below the crystal."], "on_the_method": {"known_error": "We have no test on crystals of molecules or on bands as narrow as its holes', whose masses depend strongly on the functional, and whose real carriers often hop as small polarons."}}, "run_times": {"this_property": ["r²SCAN+rVV10 single point with band energies, 7 runs (60 atoms, 18 k-points): from 6 s (bands at 1 k-point) to 2.3 min (bands at 320 k-points) on 16 vCPUs, summing to 8.2 min.", "BoltzTraP2, band interpolation and Boltzmann transport (60 atoms, 13 bands, 452 irreducible k-points): 19 s on 4 vCPUs (AMD EPYC).", "Together these used 2.2 vCPU-hours."]}}